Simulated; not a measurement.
{"formula": "La2ZrS5", "space_group": "Pnma", "property": "lattice thermal conductivity", "of": {"temperature_K": 300}, "method": {"name": "the phonons' Boltzmann equation with three-phonon, four-phonon and isotope scattering, and wave-like tunnelling between branches, on forces from r²SCAN", "program": "The DFT code, phono3py 4.13 and FourPhonon 1.3, with our own scripts for the force constants", "known_error": "In our test of r²SCAN near 300 K on 44 crystals that are bonded in three dimensions, it lay typically 13% above single crystals' measured values and 50% above polycrystals', and one in ten was off by a factor of 2."}, "notes": ["The conductivity is a mean over directions, for the perfect lattice as it is at 0 K, whether or not that survives to this temperature.", "The force constants were fitted to the forces in 46 randomly displaced supercells, with Born charges found by perturbation theory with r²SCAN.", "The strongest bonds set the cubic forces' share, which says little of a loosely held atom.", "The carriers' medians are weighted by the heat that each mode carries, and that of the free path needn't be the product of the other two. These medians follow whichever modes still carry the heat, so more scattering can raise them.", "Branches are counted from the lowest at each wavevector.", "The phonons' mesh has 175 wavevectors, and a listed mode's share of the heat is that of all its equivalent wavevectors together. The modes nearest Γ also stand for the longer waves that the mesh misses, so their shares, and those of the lowest frequencies, depend on the mesh.", "Tunnelling between branches is in the conductivity, and is left out of the shares of the heat and of the medians.", "The grains' walls are taken to scatter every phonon. The values by axis within one grain have the bulk crystal's tunnelling.", "An element's sites are numbered in the order in which the structure lists them.", "Wavevectors q are in the reciprocal axes of the conventional cell.", "The remaining notes are on the crystal's structure and ground state.", "The gap in r²SCAN is typically 20 to 30% too narrow, by our tests."], "structure": {"cell": {"a": 11.599, "b": 8.224, "c": 7.445}, "sites": [["La", "8d", 0.1724, 0.0013, 0.0529], ["Zr", "4c", 0.0093, 0.25, 0.5729], ["S", "4c", 0.0046, 0.25, 0.9417], ["S", "4c", 0.19, 0.25, 0.3576], ["S", "4c", 0.2932, 0.25, 0.8368], ["S", "8d", 0.0762, 0.5339, 0.6739]], "relaxed_in": "r²SCAN", "starting_structure": "a measured one from the Crystallography Open Database"}, "values": {"conductivity_W_per_m_K": 2.2, "conductivity_by_axis_W_per_m_K": {"a": 1.7, "b": 2.7, "c": 2.2}, "isotopically_pure_conductivity_W_per_m_K": 2.2, "conductivity_in_100_nm_grains_W_per_m_K": 1.6, "conductivity_by_axis_within_one_100_nm_grain_W_per_m_K": {"a": 1.2, "b": 2.1, "c": 1.6}, "frequency_below_which_heat_is_carried_in_100_nm_grains_cm-1": {"50%": 55, "90%": 146}, "percent_of_heat_by_the_lowest_three_branches_in_100_nm_grains": 53, "lattice_thermal_diffusivity_mm2_per_s": 1.3, "isochoric_heat_capacity_MJ_per_m3_K": 1.72, "heat_carriers": {"median_free_path_nm": 32, "median_speed_km_per_s": 2.5, "median_lifetime_ps": 10, "percent_of_heat_capacity_that_carries_half_the_heat": 0.61}, "frequency_below_which_heat_is_carried_cm-1": {"50%": 45, "90%": 126}, "percent_of_heat_by_frequency_cm-1": {"0 to 20": 7, "20 to 40": 35, "40 to 60": 27, "60 to 80": 8, "80 to 100": 7, "100 to 120": 4, "120 to 140": 4, "140 to 160": 2, "160 to 180": 1, "180 to 200": 1, "over 200": 5}, "percent_of_heat_by_branch": {"1": 26, "2": 23, "3": 14, "4": 8, "5": 3, "6": 1, "7 to 96": 25}, "modes_that_carry_the_most_heat": [{"branch": 4, "at": "q = (0, 1/5, 1/7)", "equivalent_wavevectors": 4, "frequency_cm-1": 58, "speed_km_per_s": 5.3, "lifetime_ps": 12, "percent_of_heat": 4.0}, {"branch": 3, "at": "q = (0, 0, 1/7)", "equivalent_wavevectors": 2, "frequency_cm-1": 32, "speed_km_per_s": 4.8, "lifetime_ps": 21, "percent_of_heat": 2.8}, {"branch": 4, "at": "q = (1/5, 1/5, 0)", "equivalent_wavevectors": 4, "frequency_cm-1": 55, "speed_km_per_s": 4.9, "lifetime_ps": 9.5, "percent_of_heat": 2.7}, {"branch": 1, "at": "q = (1/5, 1/5, 1/7)", "equivalent_wavevectors": 8, "frequency_cm-1": 27, "speed_km_per_s": 2.3, "lifetime_ps": 24, "percent_of_heat": 2.5}, {"branch": 3, "at": "q = (1/5, 0, 0)", "equivalent_wavevectors": 2, "frequency_cm-1": 25, "speed_km_per_s": 3.7, "lifetime_ps": 37, "percent_of_heat": 2.5}, {"branch": 2, "at": "q = (1/5, 0, 0)", "equivalent_wavevectors": 2, "frequency_cm-1": 18, "speed_km_per_s": 3.1, "lifetime_ps": 51, "percent_of_heat": 2.5}, {"branch": 1, "at": "q = (0, 0, 1/7)", "equivalent_wavevectors": 2, "frequency_cm-1": 15, "speed_km_per_s": 2.3, "lifetime_ps": 79, "percent_of_heat": 2.5}, {"branch": 2, "at": "q = (1/5, 0, 1/7)", "equivalent_wavevectors": 4, "frequency_cm-1": 28, "speed_km_per_s": 3.1, "lifetime_ps": 24, "percent_of_heat": 2.4}], "heat_capacity_weighted_anharmonic_linewidth_percent_of_frequency": 2.0, "cubic_forces_at_classical_thermal_displacements_percent_of_harmonic": 15, "four_phonon_percent_of_heat_carrying_phonons_scattering": 8, "tunnelling_percent_of_conductivity": 13}, "ground_state": {"method": "r²SCAN", "program": "dft", "energy_above_hull_meV_per_atom": 0, "magnetic_order": "none"}, "notes_on_the_results": {"notes": ["The conductivity would be 8% higher without four-phonon scattering, and unchanged in the relaxation-time approximation.", "Our own correction for the longest sound waves, which phono3py's mesh samples poorly, gives 15% of the conductivity.", "Tunnelling isn't calculated again for the mean values without four-phonon scattering, with one isotope of each element and in grains, but is held at 0.29 W/(m K).", "By the fitted force constants, the lowest optical mode at Γ is 50 cm⁻¹, moving the atoms mostly along c, with 82% of its kinetic energy on La and 17% on S; and the lowest mode of the waves that double the cell, at q = (1/2, 0, 0), is 31 cm⁻¹, moving the atoms mostly along c, with 63% of its kinetic energy on La, 25% on S (11% on S4) and 12% on Zr. Under 40 cm⁻¹ the fit can be off by tens of cm⁻¹, and can hide a weak instability.", "A separate calculation of its harmonic spectrum, by frozen waves, found no imaginary mode at its own wavevectors."]}, "run_times": {"this_property": ["Drawing of randomly displaced supercells: 2 s on 4 vCPUs (Intel Xeon).", "r²SCAN single point, 50 runs: from 22 s (96 atoms, 4 k-points) to 2.1 min (160 atoms, 2×2×2 k-mesh) on 16 vCPUs (AMD EPYC), summing to 37 min.", "r²SCAN DFPT permittivity and Born charges with their ground state (32 atoms, 36 k-points, further k-points of its own for the field's response): 2.7 min on 16 vCPUs (AMD EPYC).", "phono3py and FourPhonon, phonon Boltzmann transport with three-phonon scattering and randomly sampled four-phonon processes, after a fit of force constants to given forces (32 atoms, 175 three-phonon q-points): 8.1 min on 16 vCPUs (AMD EPYC).", "Together these used 13 vCPU-hours."]}}